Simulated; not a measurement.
{"fragment": "H2O", "formula": "H2O", "face": "NiSi₂(111)", "about": "Part of a network of reactions for the thermal atomic layer deposition of NiSi2 on itself. The slab was cut from the crystal at rev-vdW-DF2's lattice (a = 5.437 Å), and is 10.9 Å thick, with its lowest 50% of atoms held and Si outermost. In rev-vdW-DF2 it had the lowest surface energy of 18 endings of 9 low-index faces that aren't polar, each in its smallest cell, at chemical potentials midway between those of the film's equilibria with its two neighbouring solids. In rev-vdW-DF2's tests of this slab with Cl, CO and an adatom, a finer k-mesh than the energies' moved an energy of adsorption by up to 0.02 eV (2.5%), a wider cell (where the site was the same) by 0.009 eV (1.1%), and more held layers by 0.01 eV (1.2%), where the percentages are of those energies' mean size.", "method": "Plane-wave PAW DFT. rev-vdW-DF2 made the structures and vibrations, from starts that learned potentials proposed, and r²SCAN+rVV10, optB88-vdW and RPBE are single points on those structures. optB88-vdW is close kin to rev-vdW-DF2, so their agreement shows little, and RPBE has no dispersion, so it binds large fragments too weakly. A star marks what is adsorbed. Each fragment is alone in its cell on a clean face, where a film that grows is crowded and rough. Energies are electronic, with no zero-point energy unless they say so. The slab is Ni36Si72, with its lowest 54 atoms held, in a cell of 1.15 nm² by 27.5 Å, with a dipole correction. Its k-mesh is 2×2 shifted for structures and 3×3 shifted for energies, which are extrapolated from a Gaussian smearing of 0.2 eV. Each energy had a search for lower electronic states. rev-vdW-DF2's also tested for a magnet, and the other methods have spin only where it found one. Free molecules and solids were relaxed in rev-vdW-DF2 too, in cells and meshes of their own, and each method has one cutoff for them and the slab. Atoms count as bonded within 1.22 times the sum of their covalent radii plus 0.1 Å, and hollows of different stacking aren't told apart. Wavenumbers are with the slab held still, so by the reduced mass the stretch of a bond to one of its atoms is too low, by up to about half where that atom is much the lighter.", "search": "The learned potential PET-MAD relaxed 32 starts, which were made by docking it at random sites. It then tried 16 changes to the lowest. Another learned potential relaxed 96 more starts. DFT relaxed 5 of the proposed structures.", "known_errors": ["Against 9 binding energies of H, O and small molecules on Ru, Rh and Ir, derived from measurements, the mean absolute error was 0.33 eV (29% of the mean size) in rev-vdW-DF2, 0.49 (43%) in r²SCAN+rVV10, 0.33 (29%) in optB88-vdW and 0.29 (25%) in RPBE. In rev-vdW-DF2, all of them were too strong. RPBE's error is mostly that of NH₃ and two alkanes, which it binds too weakly or not at all. In rev-vdW-DF2, 7 differences between them of over 0.2 eV (0.61 on average) were 25% off, and 100% had the right sign. So rev-vdW-DF2 missed our pass mark (0.2 eV and 25%, with differences under 50% off and 85% right in sign). Trends between faces are barely tested. No measured case had a halogen, a precursor or a large ligand, or was on Mo or a compound.", "A random 75 early fragments were searched again, about three times as hard and from another seed. In rev-vdW-DF2 that found a state over 0.1 eV lower (3% of a mean formation energy) in 6 of them, by at most 0.8 eV. The larger ones among them had had about 50 to 65 starts on PET-MAD, where later ones have 112."], "adsorption_energy_eV": {"reaction": "H2O(g) → H2O*", "rev-vdW-DF2": -0.26, "r²SCAN+rVV10": -0.35, "optB88-vdW": -0.25, "RPBE": 0.05, "range": "0.40 eV, 176% of their mean size (0.10 eV without RPBE)", "signs": "differ, but only by RPBE's"}, "desorption": {"about": "Whole, by detailed balance with an ideal gas, assuming that every collision sticks with no barrier, on 15 sites a nm². It may react sooner. The adsorbate's atoms vibrate harmonically on a rigid slab, with imaginary modes and those under 50 cm⁻¹ raised to that, which understates the entropy of what is loosely bound.", "°C": [200, 300, 400], "rev-vdW-DF2_zero_point_change_on_adsorbing_eV": 0.07, "free_energy_of_adsorption_at_10_Pa_eV": {"rev-vdW-DF2": [0.79, 1.0, 1.2], "r²SCAN+rVV10": [0.7, 0.91, 1.11], "optB88-vdW": [0.81, 1.01, 1.22]}, "log10_rate_constant_per_s": {"rev-vdW-DF2": [12.7, 13.0, 13.2], "r²SCAN+rVV10": [11.8, 12.2, 12.5], "optB88-vdW": [12.9, 13.1, 13.3], "range": [1.1, 0.9, 0.8]}, "unbound_at_this_structure_or_too_weakly_bound_for_a_rate_in": ["RPBE"]}, "in_rev-vdW-DF2": {"bonded": "O to 1 Si", "bonds_to_the_slab_Å": {"O1–Si(s)": [2.13]}, "own_bonds_Å": {"O1–H2": 0.98, "O1–H3": 0.98}, "bader_charge_e": -0.02, "bader_charges_e": {"O1": -1.18, "H2": 0.58, "H3": 0.58}, "work_function_eV": {"clean": 4.74, "with_it": 4.29}, "largest_move_of_a_slab_atom_Å": 0.06, "wavenumbers_cm-1": "66 74 145 176 569 611 1540 3443 3535", "structure_Å": "O1 0.00 0.00 2.00; H2 -0.79 0.59 2.08; H3 0.79 0.58 2.09; Si(s) 0.01 -0.52 -0.06"}, "run_times": ["a search for a fragment's poses with the learned potential PET-MAD (111 atoms): 427 s on 16 vCPUs (AMD EPYC).", "relaxations with a learned potential, and not DFT (111 atoms): 6 s on one shared H100.", "rev-vdW-DF2 relaxation of a slab, 6 runs (108 to 111 atoms): 33 to 366 s each on 16 vCPUs (AMD EPYC, Intel Xeon).", "rev-vdW-DF2 single point on a slab, with a search for lower electronic states, 3 runs (108 to 111 atoms): 26 to 537 s each on 16 vCPUs (AMD EPYC).", "r²SCAN+rVV10 single point on a slab, with a search for lower electronic states, 2 runs (108 to 111 atoms): 128 to 278 s each on 16 vCPUs (AMD EPYC).", "optB88-vdW single point on a slab, with a search for lower electronic states, 2 runs (108 to 111 atoms): 47 to 52 s each on 16 vCPUs (AMD EPYC).", "RPBE single point on a slab, with a search for lower electronic states, 2 runs (108 to 111 atoms): 45 to 57 s each on 16 vCPUs (AMD EPYC).", "rev-vdW-DF2 force constants of an adsorbate by finite differences in the DFT code (111 atoms): 482 s on 16 vCPUs (AMD EPYC)."]}